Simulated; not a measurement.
{"formula": "LiInS2", "space_group": "Pna2_1", "property": "an insulator's quasiparticle gap, as photoemission measures it", "method": {"name": "G₀W₀, starting from the crystal as relaxed in r²SCAN", "program": "dft", "settings": {"start": "r²SCAN"}, "as_run": ["G₀W₀ from r²SCAN, by the DFT code, on the structure that r²SCAN relaxed in the DFT code, with the screening's full dependence on frequency and without spin–orbit coupling or phonons."], "by_quantity": ["band gap, least direct gap: G₀W₀ from r²SCAN"], "in_general": "One step of many-body perturbation theory corrects a starting functional's band edges for screened exchange and correlation. Excitons, phonons and spin–orbit coupling, which usually lower absorption edges, are left out. Started from r²SCAN it averaged 0.1 eV above 24 simple solids' measured gaps, and started from HSE06 0.3, scattering by 0.2. From r²SCAN, shallow filled d levels left gaps too narrow, by 1.4 eV in CuCl and 0.5 in ZnO, probably partly because our basis is incomplete. The DFT code calculates the quasiparticle levels. Our own scripts extrapolate them in plane waves and k-points, interpolate the corrections onto the crystal's denser bands, and for heavy atoms may estimate spin–orbit coupling from its effect in r²SCAN."}, "notes": ["G₀W₀ from r²SCAN, by the DFT code, on the structure that r²SCAN relaxed in the DFT code, with the screening's full dependence on frequency and without spin–orbit coupling or phonons."], "values": {"band_gap_by_G₀W₀_from_r²SCAN_in_eV": 3.9, "least_direct_gap_by_G₀W₀_from_r²SCAN_in_eV": 3.9, "excess_of_the_least_direct_gap_over_the_band_gap_by_G₀W₀_from_r²SCAN_in_eV": 0}, "structure": {"cell": {"a": 6.934, "b": 8.095, "c": 6.527}, "sites": [["Li", "4a", 0.0852, 0.1242, 0], ["In", "4a", 0.0812, 0.6256, 0.0019], ["S", "4a", 0.081, 0.6279, 0.3818], ["S", "4a", 0.083, 0.1231, 0.3751]], "relaxed_in": "r²SCAN", "starting_structure": "a measured one from the Crystallography Open Database"}, "notes_on_the_results": {"notes": ["Band gap by G₀W₀: 3.90 eV, direct, at Γ.", "In r²SCAN, G₀W₀'s two edge states lie 2.76 eV apart. With bare exact exchange in place of r²SCAN's exchange and correlation they would lie 9.3 eV apart, so screening takes back 5.4 eV. The quasiparticles' weights Z are 0.77 at the top and 0.81 at the bottom.", "Convergence: 16 k-points, with the screening and the empty bands cut off at 100 eV, give an unconverged 3.80 eV. Extrapolating the mesh, from 8 and 16 points, changes that by +0.01 eV. Extrapolating the basis, by runs with harder PAW files and cutoffs of up to 260 eV on a coarser mesh, and by a remainder that is fitted to higher cutoffs in small cells, changes it by +0.09 eV. The numerical error is about ±0.06 eV, mostly from the basis.", "Spin–orbit coupling narrows r²SCAN's gap by 0.02 eV, and with its effect on each edge G₀W₀ would give about 3.88 eV."], "on_the_method": {"caveats": ["The numerical error is about ±0.06 eV, mostly from the basis."], "uncertainty_of_the_calculation": {"band gap": "0.06 eV"}}}, "run_times": {"this_calculation": ["G₀W₀@r²SCAN quasiparticle energies with their ground state, 4 runs (16 atoms): from 15 s (2 k-points, 888 bands, 100 eV screening cutoff) to 2.1 min (8 k-points, 888 bands, 100 eV screening cutoff) on 4 vCPUs, summing to 4.5 min.", "G₀W₀@r²SCAN quasiparticle energies with their ground state, 2 runs (16 atoms): 38 s (16 k-points, 888 bands, 100 eV screening cutoff) and 78 s (2 k-points, 3,560 bands, 260 eV screening cutoff) on 16 vCPUs (AMD EPYC).", "r²SCAN single point with band energies (16 atoms, 36 k-points, bands at 2 k-points): 7 s on 4 vCPUs (AMD EPYC).", "r²SCAN+SOC single point with band energies (16 atoms, 36 k-points, with a search for the band edges over many further k-points): 11 s on 16 vCPUs (AMD EPYC).", "Together these used 52 vCPU-minutes."]}}